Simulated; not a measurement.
{"formula": "VPd6In", "space_group": "P4/mmm", "property": "surface energy and work function", "of": {"face": "(1 0 0)", "terminations": ["4 Pd, with VPd2In at 1.96 Å beneath it as cut", "VPd2In, with 4 Pd at 1.96 Å beneath it as cut"]}, "method": {"name": "r²SCAN on a slab", "program": "dft", "known_error": "In our r²SCAN tests on four faces of Fe and Ni, work functions were 0.25 to 1.0 eV too low, and Fe's mean surface energy matched measurement; other magnets' are untested."}, "notes": ["The slab was started in the crystal's magnetic order, and no other was tried at the face.", "The surface stress is rough: in our test on one face of a metal, it went from 0.8 to 1.9 N/m with the mesh and the thickness.", "The moments are sizes, for each element's outermost atoms, however deep those lie. Each is within a sphere whose radius is about 0.4 of its atom's shortest bond, so a change in that bond at the face changes the value by that alone.", "The slab's two sides differ, so its energy and stress are their means, and any pair of numbers is in the order of the terminations.", "The slab is bare and stoichiometric. A learned potential (PET-OMat) chose its cut and starting positions, from which r²SCAN relaxed it, with its middle held. A reconstruction may have been missed, and no other thickness was tried.", "The remaining notes are on the crystal's structure and ground state.", "r²SCAN can give a metal moments that are too large, or that the real one lacks, and can choose the wrong order."], "values": {"mean_surface_energy_J_per_m2": 1.74, "work_function_eV": [4.78, 4.4], "mean_tensile_surface_stress_averaged_over_directions_N_per_m": 1.8, "outer_atoms_move_out_from_slab_middle_A": [{"Pd": -0.08}, {"V": -0.16, "Pd": 0.01, "In": 0.07}], "moment_within_spheres_of_topmost_atoms_μB": [{"V": 1.21}, {"V": 1.99}], "their_moment_within_spheres_in_the_crystal_μB": [{"V": 1.59}, {"V": 1.59}]}, "structure": {"cell": {"a": 3.926, "c": 7.909}, "sites": [["V", "1a", 0, 0, 0], ["Pd", "1c", 0.5, 0.5, 0], ["Pd", "1d", 0.5, 0.5, 0.5], ["Pd", "4i", 0, 0.5, 0.2381], ["In", "1b", 0, 0, 0.5]], "relaxed_in": "r²SCAN", "starting_structure": "a calculated one from the Alexandria database", "slab": {"atoms": 48, "thickness_A": 11.8, "surface_cell": {"a": 7.85, "b": 8.83, "gamma": 116.4}}}, "ground_state": {"method": "r²SCAN", "program": "dft", "energy_above_hull_meV_per_atom": 0, "magnetic_order": "antiferromagnetic"}, "notes_on_the_results": {"notes": ["The cut breaks 25.8 Pd–Pd (2.72 to 2.85 Å), 12.9 Pd–In (2.78 to 2.85 Å) and 12.9 V–Pd (2.72 to 2.78 Å) bonds per nm², for the two new faces together."]}, "run_times": {"this_property": ["The learned potential PET-OMat, first guess at the structure, which DFT may not use (16 atoms): 14 s on 4 vCPUs (AMD EPYC).", "The learned potential PET-OMat, screening and relaxations of candidate slabs, 3 runs (at most 96 atoms): from 35 s (1 face) to 2.0 min (12 faces) on 16 vCPUs (Intel Xeon), summing to 4.1 min.", "r²SCAN relaxation in a fixed cell, 5 runs (spin-polarised, cell with vacuum): from 66 s (32 atoms, 49 k-points, 4 steps) to 11 min (48 atoms, 25 k-points, 5 steps) on 16 vCPUs (Intel Xeon), summing to 34 min.", "r²SCAN single point, 8 runs (spin-polarised): from 2.0 min (16 atoms, 833 k-points) to 10 min (48 atoms, 49 k-points, cell with vacuum) on 16 vCPUs (Intel Xeon), summing to 45 min.", "Together these used 22 vCPU-hours.", "These runs were for 5 cuts of its faces together."]}}